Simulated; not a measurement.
{"material": "amorphous Mg₀.₉Hf₀.₁O₁.₁ on monolayer WSe₂", "family": "amorphous insulators on monolayer channels", "design": {"channel": "WSe2", "host": "Mg", "guest": "Hf", "share": 0.1, "nitrogen": 0}, "what": "one periodic stack of amorphous Mg₀.₉Hf₀.₁O₁.₁ and monolayer WSe₂, with two interfaces", "formula": "Hf7Mg64W12H8O82Se24", "method": "A stack is periodic, with one perfect trigonal prismatic sheet of 12 formula units between the two faces of a film of the insulator. The film was melted and quenched alone by the learned potential PET-MAD, with every mass set to 25 u, and four hydrogens on each face, which extra anions balance (two H₂O in an oxide). Restraints kept it within 21 Å, the anions apart, and each hydrogen on an anion near its face. That potential, with D3's dispersion, laid the sheet on the film and set the stack's height. Then r²SCAN+rVV10 relaxed its atoms for up to about eight steps at Γ, and r²SCAN at one other k-point lined up the sheet and the film's middle by the potentials at their atoms. The insulator's edges are medians over 6 cells of the glass alone, which PET-MAD quenched and r²SCAN relaxed. They are from PBE0 with 1/ε∞ of exact exchange, in one snapshot of PET-MAD's zero-point and 300 K vibrations. The sheet is cut from the 2H crystal, as r²SCAN+rVV10 relaxes that. Its edges are the free sheet's in HSE06, each moved as spin–orbit coupling moves r²SCAN's. The code is our DFT code, but for the crystal, the spin–orbit shifts and the glass's ε∞, which are VASP's.", "check_against_measurements": {"summary": "This method failed its check, against 20 barriers for holes by photoemission on MoS₂ and WS₂ of one or more layers. A change of insulator was 1.31 eV off (root mean square), where 0.5 was allowed and predicting no change gives 1.28. The values were 1.0 eV off, and the worst, one each of TiO₂ and ZnO, 2.5 eV. Three changes of channel on silica were 0.95 eV off, against 0.57. Six conduction edges by internal photoemission were from 0.4 eV too low to 1.4 eV too high. These figures are from before hydrogen was tethered to the anions in the melt. The channel's gap, which the barrier for electrons subtracts, is unchecked, as are the density, the permittivity and the bonds.", "properties": {}}, "caveats": ["The barriers rest on the dipoles of the film's faces, which the potential and the assumed amount of hydrogen set, and the standard errors leave that out. The potential feels no long-range field, and nothing keeps a film unpolarised. So a stack's barriers are for the film's middle, between faces whose own can differ by 2 eV. An insulator that is grown on a sheet may meet it quite differently, and its screening of the sheet's gap isn't included.", "A stack has a gap if r²SCAN gives it over 0.3 eV at its one k-point. The others are averaged in, and the mean is unsound if they are the majority.", "By our own rule, a cell is partly crystallised if its cations' strongest Bragg peak is over half a perfect crystal's. Glassy ones have 0.15 to 0.4 of it, and some lie between.", "The hybrid's gaps of these glasses can miss those of real films by about 2 eV either way. Silica's is 9.9 eV against a measured 8.9 (Afanas'ev and Stesmans, 2000).", "The quick quench leaves defects in some films, such as molecules of water, or silicon with under four anions."], "this_stack": {"electron_barrier_ev": 1.895, "hole_barrier_ev": 2.197, "r2scan_gap_at_one_k_point_ev": 1.94}, "mean_of_all_stacks": {"electron_barrier_ev": 2.416, "hole_barrier_ev": 1.674, "percent_with_a_gap": 100.0}, "partly_crystallised": false, "strongest_bragg_peak_of_the_cations": 0.241, "closest_pair_across_without_hydrogen": {"atoms": "Se–Mg", "angstrom": 3.03}, "hydrogens_on_no_anion": 0, "oxygens_with_two_or_more_hydrogens": 0, "quench_ps": 15.6, "structure_from_learned_potential": {"lattice_angstrom": [[11.424, 0.0, 0.0], [-5.712, 9.894, 0.0], [0.0, 0.0, 25.09]], "sites_fractional": [["W", 0.1576, 0.6672, 0.0616], ["Se", 0.8247, 0.334, 0.9957], ["Se", 0.8241, 0.3338, 0.1292], ["W", 0.3239, 0.0002, 0.0621], ["Se", 0.9898, 0.6663, 0.9961], ["Se", 0.9906, 0.6664, 0.1282], ["W", 0.1581, 0.1664, 0.0631], ["Se", 0.8234, 0.8318, 0.9963], ["Se", 0.8228, 0.833, 0.1292], ["W", 0.3263, 0.4995, 0.0617], ["Se", 0.9918, 0.167, 0.997], ["Se", 0.9883, 0.1646, 0.1282], ["W", 0.4893, 0.8317, 0.0612], ["Se", 0.157, 0.4988, 0.9966], ["Se", 0.1597, 0.5, 0.1266], ["W", 0.4912, 0.3335, 0.0625], ["Se", 0.1553, 0.9986, 0.9969], ["Se", 0.1574, 0.9992, 0.129], ["W", 0.6569, 0.6663, 0.0627], ["Se", 0.3241, 0.3314, 0.9959], ["Se", 0.3249, 0.3333, 0.1289], ["W", 0.8233, 0.9981, 0.062], ["Se", 0.4916, 0.6661, 0.9952], ["Se", 0.4899, 0.6668, 0.1283], ["W", 0.6578, 0.1693, 0.062], ["Se", 0.3232, 0.8334, 0.9951], ["Se", 0.3244, 0.8333, 0.1275], ["W", 0.8233, 0.4991, 0.0626], ["Se", 0.4909, 0.1669, 0.9962], ["Se", 0.4903, 0.1665, 0.1287], ["W", 0.9892, 0.8328, 0.0628], ["Se", 0.6577, 0.5002, 0.9962], ["Se", 0.657, 0.4998, 0.1291], ["W", 0.9892, 0.3328, 0.0626], ["Se", 0.6572, 0.0007, 0.996], ["Se", 0.6561, 0.0007, 0.1258], ["Mg", 0.973, 0.2399, 0.4721], ["Mg", 0.2201, 0.7028, 0.822], ["O", 0.5885, 0.7736, 0.3353], ["O", 0.6203, 0.8562, 0.5408], ["O", 0.1035, 0.3963, 0.517], ["Mg", 0.4853, 0.8302, 0.2862], ["O", 0.9585, 0.3952, 0.7073], ["O", 0.7095, 0.8734, 0.7939], ["O", 0.0101, 0.5879, 0.3297], ["O", 0.4166, 0.4383, 0.8146], ["O", 0.6332, 0.8794, 0.2392], ["Hf", 0.5489, 0.2427, 0.6146], ["Mg", 0.7207, 0.0399, 0.8431], ["O", 0.8162, 0.9904, 0.8925], ["Hf", 0.7448, 0.0637, 0.5594], ["Mg", 0.3391, 0.1342, 0.4911], ["O", 0.8623, 0.9994, 0.4039], ["Mg", 0.828, 0.6218, 0.4787], ["O", 0.2785, 0.6131, 0.873], ["O", 0.673, 0.7404, 0.4484], ["Mg", 0.9248, 0.6605, 0.8456], ["O", 0.8932, 0.0484, 0.5176], ["Mg", 0.1932, 0.7258, 0.3024], ["O", 0.7957, 0.2194, 0.4976], ["Mg", 0.1297, 0.957, 0.8632], ["Mg", 0.4275, 0.919, 0.508], ["Mg", 0.1209, 0.4079, 0.5982], ["O", 0.1209, 0.3764, 0.7861], ["O", 0.4776, 0.2523, 0.5401], ["Mg", 0.5665, 0.4555, 0.5408], ["Mg", 0.2999, 0.516, 0.8127], ["Mg", 0.0765, 0.8004, 0.7548], ["Mg", 0.7296, 0.7383, 0.7522], ["O", 0.9416, 0.8338, 0.4834], ["O", 0.3757, 0.2451, 0.4268], ["O", 0.7461, 0.6396, 0.5619], ["O", 0.0965, 0.9895, 0.393], ["Mg", 0.5213, 0.8688, 0.7765], ["O", 0.4087, 0.5, 0.2591], ["Mg", 0.0307, 0.985, 0.3183], ["Mg", 0.3027, 0.9328, 0.6886], ["Mg", 0.0483, 0.1374, 0.5692], ["Mg", 0.8768, 0.1401, 0.3493], ["Mg", 0.8769, 0.9952, 0.6701], ["O", 0.3697, 0.0957, 0.6394], ["O", 0.1439, 0.9591, 0.7067], ["Mg", 0.1841, 0.4233, 0.4054], ["O", 0.5548, 0.0255, 0.8225], ["O", 0.8601, 0.2662, 0.2828], ["Mg", 0.4759, 0.7032, 0.4838], ["O", 0.62, 0.5434, 0.7231], ["Mg", 0.9544, 0.1969, 0.2418], ["O", 0.7758, 0.4695, 0.2706], ["O", 0.0662, 0.7833, 0.5891], ["Mg", 0.001, 0.1715, 0.7902], ["Mg", 0.7475, 0.21, 0.4219], ["O", 0.8576, 0.5933, 0.6617], ["O", 0.1353, 0.2485, 0.4415], ["O", 0.4733, 0.9657, 0.7235], ["O", 0.6532, 0.2014, 0.6713], ["Mg", 0.2556, 0.3404, 0.5116], ["O", 0.7272, 0.0134, 0.6376], ["O", 0.9463, 0.5352, 0.4893], ["Hf", 0.4451, 0.5601, 0.3339], ["O", 0.2224, 0.1224, 0.3004], ["Mg", 0.541, 0.5448, 0.4409], ["O", 0.3126, 0.0805, 0.8851], ["Mg", 0.3924, 0.0364, 0.8251], ["O", 0.7462, 0.3621, 0.773], ["O", 0.1574, 0.5891, 0.4218], ["O", 0.8929, 0.6509, 0.4042], ["Mg", 0.1018, 0.9103, 0.5328], ["Mg", 0.0146, 0.5584, 0.6695], ["Hf", 0.9554, 0.5086, 0.405], ["Mg", 0.3339, 0.0402, 0.3091], ["O", 0.0645, 0.0483, 0.811], ["O", 0.2802, 0.2829, 0.7061], ["O", 0.3506, 0.9013, 0.2624], ["Hf", 0.9333, 0.3868, 0.7869], ["O", 0.803, 0.8006, 0.6782], ["O", 0.3797, 0.817, 0.6354], ["Hf", 0.6751, 0.6167, 0.6442], ["O", 0.742, 0.3795, 0.5715], ["Mg", 0.1458, 0.5812, 0.5013], ["O", 0.3232, 0.6606, 0.312], ["O", 0.0235, 0.0111, 0.6227], ["Mg", 0.2602, 0.3015, 0.2726], ["Mg", 0.2193, 0.1132, 0.7578], ["O", 0.4407, 0.5111, 0.5103], ["Mg", 0.8934, 0.5898, 0.5832], ["Mg", 0.8417, 0.2194, 0.6696], ["O", 0.123, 0.6033, 0.2363], ["O", 0.9531, 0.8141, 0.8825], ["Mg", 0.6958, 0.2373, 0.315], ["O", 0.2659, 0.9336, 0.4874], ["O", 0.7581, 0.3668, 0.3788], ["O", 0.4854, 0.8657, 0.438], ["O", 0.8715, 0.7969, 0.3193], ["Mg", 0.0226, 0.0405, 0.4576], ["O", 0.1634, 0.1026, 0.5179], ["Mg", 0.1675, 0.8793, 0.4191], ["O", 0.2639, 0.3741, 0.3456], ["O", 0.2074, 0.8689, 0.815], ["Mg", 0.2164, 0.1341, 0.6475], ["O", 0.0488, 0.5402, 0.5924], ["Mg", 0.3048, 0.6803, 0.698], ["Mg", 0.3631, 0.4343, 0.643], ["O", 0.9215, 0.2393, 0.5951], ["O", 0.3559, 0.6884, 0.7729], ["O", 0.1549, 0.7256, 0.7008], ["Mg", 0.8676, 0.8185, 0.403], ["Mg", 0.3351, 0.7215, 0.3931], ["Mg", 0.8395, 0.6148, 0.3271], ["Mg", 0.468, 0.7423, 0.5911], ["Mg", 0.9455, 0.4584, 0.2694], ["Mg", 0.2086, 0.7352, 0.5949], ["O", 0.2305, 0.4998, 0.6629], ["O", 0.219, 0.3003, 0.5939], ["Mg", 0.4569, 0.3652, 0.751], ["Mg", 0.5494, 0.9955, 0.6529], ["Mg", 0.4898, 0.0168, 0.3921], ["O", 0.9165, 0.0514, 0.2894], ["O", 0.5678, 0.0726, 0.5628], ["O", 0.5599, 0.164, 0.4444], ["O", 0.2933, 0.8778, 0.3636], ["Mg", 0.6404, 0.2587, 0.5104], ["Mg", 0.251, 0.526, 0.2446], ["Mg", 0.7574, 0.8649, 0.2898], ["Mg", 0.6602, 0.8882, 0.4027], ["Mg", 0.9079, 0.3789, 0.5466], ["O", 0.6446, 0.4508, 0.4658], ["O", 0.1328, 0.337, 0.236], ["O", 0.5128, 0.6323, 0.6338], ["Mg", 0.7804, 0.5245, 0.7354], ["O", 0.6774, 0.0731, 0.364], ["O", 0.9612, 0.1594, 0.7116], ["Mg", 0.1302, 0.3422, 0.7102], ["O", 0.0192, 0.5708, 0.8213], ["Mg", 0.8726, 0.9002, 0.8418], ["Hf", 0.5592, 0.3225, 0.3982], ["Mg", 0.5855, 0.1663, 0.751], ["O", 0.8652, 0.2085, 0.8196], ["O", 0.4177, 0.1776, 0.7705], ["Mg", 0.9978, 0.8393, 0.6512], ["Mg", 0.7747, 0.8257, 0.5159], ["O", 0.3912, 0.5851, 0.413], ["Mg", 0.2233, 0.1996, 0.3819], ["O", 0.3259, 0.7184, 0.5325], ["O", 0.8775, 0.701, 0.7758], ["O", 0.5345, 0.411, 0.6264], ["O", 0.9515, 0.3166, 0.4026], ["O", 0.566, 0.492, 0.3645], ["O", 0.5073, 0.175, 0.337], ["H", 0.6514, 0.9223, 0.205], ["H", 0.7239, 0.4681, 0.2402], ["H", 0.1138, 0.6336, 0.2015], ["H", 0.3492, 0.9056, 0.224], ["H", 0.2321, 0.573, 0.9056], ["H", 0.8786, 0.0534, 0.9177], ["H", 0.4207, 0.3973, 0.8473], ["H", 0.3513, 0.1589, 0.9072]]}, "structure_after_r2scan": {"lattice_angstrom": [[11.424, 0.0, 0.0], [-5.712, 9.894, 0.0], [0.0, 0.0, 25.09]], "sites_fractional": [["W", 0.131, 0.6579, 0.0591], ["Se", 0.7987, 0.3249, 0.9927], ["Se", 0.7967, 0.3246, 0.127], ["W", 0.2985, 0.9915, 0.0593], ["Se", 0.9641, 0.6581, 0.9929], ["Se", 0.9646, 0.6571, 0.1264], ["W", 0.1333, 0.1585, 0.0612], ["Se", 0.7979, 0.8234, 0.993], ["Se", 0.7976, 0.8235, 0.1274], ["W", 0.2999, 0.4901, 0.0595], ["Se", 0.9664, 0.1586, 0.9957], ["Se", 0.9629, 0.1561, 0.1271], ["W", 0.4636, 0.8229, 0.0584], ["Se", 0.1299, 0.4887, 0.994], ["Se", 0.1326, 0.49, 0.1248], ["W", 0.4642, 0.3233, 0.0598], ["Se", 0.1295, 0.9906, 0.994], ["Se", 0.1319, 0.9899, 0.1269], ["W", 0.6316, 0.6586, 0.0603], ["Se", 0.2977, 0.3226, 0.993], ["Se", 0.3002, 0.3252, 0.1272], ["W", 0.7975, 0.9885, 0.0599], ["Se", 0.4656, 0.6568, 0.9924], ["Se", 0.464, 0.6584, 0.1264], ["W", 0.6317, 0.1595, 0.0593], ["Se", 0.2973, 0.8246, 0.9919], ["Se", 0.2989, 0.8246, 0.125], ["W", 0.7987, 0.4906, 0.0598], ["Se", 0.4651, 0.1577, 0.9927], ["Se", 0.4647, 0.1573, 0.1264], ["W", 0.9631, 0.8234, 0.0602], ["Se", 0.6316, 0.4915, 0.9936], ["Se", 0.6313, 0.4906, 0.1263], ["W", 0.9626, 0.3237, 0.0606], ["Se", 0.6325, 0.9913, 0.9927], ["Se", 0.6295, 0.9913, 0.1241], ["Mg", 0.9823, 0.2447, 0.4745], ["Mg", 0.2216, 0.6983, 0.8259], ["O", 0.5945, 0.7763, 0.3351], ["O", 0.6263, 0.8595, 0.5404], ["O", 0.1135, 0.4009, 0.5175], ["Mg", 0.4911, 0.8301, 0.2851], ["O", 0.9599, 0.3958, 0.7099], ["O", 0.71, 0.8656, 0.7974], ["O", 0.0163, 0.5929, 0.3273], ["O", 0.4166, 0.4359, 0.8175], ["O", 0.6485, 0.8988, 0.241], ["Hf", 0.5537, 0.242, 0.6133], ["Mg", 0.7128, 0.0283, 0.8479], ["O", 0.828, 0.9971, 0.8948], ["Hf", 0.7516, 0.0677, 0.5599], ["Mg", 0.3466, 0.136, 0.4896], ["O", 0.8659, 0.9935, 0.4095], ["Mg", 0.8338, 0.6225, 0.4775], ["O", 0.2715, 0.5991, 0.8768], ["O", 0.6774, 0.7359, 0.4496], ["Mg", 0.932, 0.6607, 0.8462], ["O", 0.9017, 0.0515, 0.5198], ["Mg", 0.2011, 0.7286, 0.302], ["O", 0.8036, 0.2229, 0.4981], ["Mg", 0.1294, 0.954, 0.8643], ["Mg", 0.4358, 0.9215, 0.5079], ["Mg", 0.1258, 0.4082, 0.5988], ["O", 0.1149, 0.3658, 0.789], ["O", 0.482, 0.2536, 0.5396], ["Mg", 0.575, 0.4573, 0.5412], ["Mg", 0.2937, 0.5063, 0.8147], ["Mg", 0.0815, 0.8002, 0.7553], ["Mg", 0.7356, 0.7378, 0.7528], ["O", 0.9491, 0.835, 0.4838], ["O", 0.3855, 0.2475, 0.425], ["O", 0.7514, 0.6433, 0.5632], ["O", 0.105, 0.993, 0.3929], ["Mg", 0.5181, 0.8586, 0.7818], ["O", 0.4159, 0.5029, 0.2586], ["Mg", 0.0428, 0.9911, 0.3178], ["Mg", 0.3117, 0.9339, 0.6915], ["Mg", 0.057, 0.1359, 0.5707], ["Mg", 0.8952, 0.1371, 0.3605], ["Mg", 0.8806, 0.9945, 0.6702], ["O", 0.3782, 0.0963, 0.642], ["O", 0.1526, 0.9614, 0.709], ["Mg", 0.1919, 0.4252, 0.4058], ["O", 0.5302, 0.9797, 0.8392], ["O", 0.8533, 0.2847, 0.2676], ["Mg", 0.4832, 0.7017, 0.4855], ["O", 0.6237, 0.5426, 0.7244], ["Mg", 0.9605, 0.2099, 0.2454], ["O", 0.8001, 0.5249, 0.2603], ["O", 0.0743, 0.7868, 0.5897], ["Mg", 0.9909, 0.1606, 0.7906], ["Mg", 0.7567, 0.215, 0.4225], ["O", 0.8634, 0.5954, 0.6623], ["O", 0.1399, 0.2479, 0.441], ["O", 0.4865, 0.9749, 0.73], ["O", 0.6596, 0.2042, 0.6708], ["Mg", 0.2636, 0.3408, 0.5135], ["O", 0.7321, 0.0137, 0.638], ["O", 0.9524, 0.5362, 0.4877], ["Hf", 0.454, 0.5619, 0.3338], ["O", 0.2327, 0.1242, 0.2991], ["Mg", 0.5453, 0.5409, 0.441], ["O", 0.3122, 0.0856, 0.8847], ["Mg", 0.3943, 0.0284, 0.8274], ["O", 0.7457, 0.362, 0.7742], ["O", 0.164, 0.592, 0.4211], ["O", 0.9014, 0.6552, 0.403], ["Mg", 0.1109, 0.9107, 0.5321], ["Mg", 0.0177, 0.5571, 0.6703], ["Hf", 0.963, 0.5124, 0.4028], ["Mg", 0.3443, 0.0421, 0.3081], ["O", 0.0621, 0.0435, 0.8128], ["O", 0.2837, 0.2827, 0.7095], ["O", 0.3602, 0.9026, 0.2612], ["Hf", 0.9308, 0.3807, 0.7891], ["O", 0.8074, 0.8002, 0.6793], ["O", 0.388, 0.8205, 0.6398], ["Hf", 0.6786, 0.6168, 0.6445], ["O", 0.7472, 0.385, 0.571], ["Mg", 0.1521, 0.5848, 0.5017], ["O", 0.3293, 0.6615, 0.3121], ["O", 0.0308, 0.0127, 0.6254], ["Mg", 0.2681, 0.302, 0.2716], ["Mg", 0.2224, 0.1137, 0.761], ["O", 0.4473, 0.51, 0.5105], ["Mg", 0.8993, 0.5938, 0.5837], ["Mg", 0.847, 0.2213, 0.6703], ["O", 0.1334, 0.6085, 0.2347], ["O", 0.9531, 0.8094, 0.8857], ["Mg", 0.7049, 0.2241, 0.3152], ["O", 0.2739, 0.9351, 0.4859], ["O", 0.7672, 0.3673, 0.3759], ["O", 0.4918, 0.8654, 0.4379], ["O", 0.8806, 0.8106, 0.3204], ["Mg", 0.031, 0.0426, 0.4592], ["O", 0.1723, 0.1045, 0.5184], ["Mg", 0.1757, 0.8807, 0.4178], ["O", 0.2683, 0.3762, 0.3441], ["O", 0.2032, 0.8606, 0.818], ["Mg", 0.2229, 0.1326, 0.6508], ["O", 0.0547, 0.5427, 0.593], ["Mg", 0.3057, 0.6745, 0.6998], ["Mg", 0.3676, 0.4343, 0.6443], ["O", 0.9257, 0.2436, 0.5962], ["O", 0.3517, 0.6804, 0.775], ["O", 0.1595, 0.7253, 0.7013], ["Mg", 0.8791, 0.823, 0.4041], ["Mg", 0.3424, 0.7226, 0.393], ["Mg", 0.8504, 0.6301, 0.3257], ["Mg", 0.478, 0.7503, 0.5931], ["Mg", 0.9413, 0.4773, 0.2623], ["Mg", 0.2157, 0.7375, 0.5974], ["O", 0.2317, 0.4964, 0.6648], ["O", 0.2243, 0.3011, 0.5953], ["Mg", 0.4605, 0.3662, 0.7536], ["Mg", 0.5583, 0.9978, 0.6576], ["Mg", 0.5001, 0.0182, 0.3921], ["O", 0.931, 0.0692, 0.2948], ["O", 0.5747, 0.0774, 0.5627], ["O", 0.5692, 0.1665, 0.4435], ["O", 0.3023, 0.8801, 0.3626], ["Mg", 0.6474, 0.2645, 0.5094], ["Mg", 0.2525, 0.5229, 0.2486], ["Mg", 0.7677, 0.881, 0.2931], ["Mg", 0.6649, 0.8834, 0.4051], ["Mg", 0.9129, 0.3828, 0.5471], ["O", 0.6524, 0.4494, 0.4651], ["O", 0.142, 0.3354, 0.2321], ["O", 0.5163, 0.6333, 0.6348], ["Mg", 0.7851, 0.5248, 0.7355], ["O", 0.6934, 0.0762, 0.3649], ["O", 0.9615, 0.1574, 0.7124], ["Mg", 0.1318, 0.3389, 0.7123], ["O", 0.0193, 0.5613, 0.826], ["Mg", 0.8726, 0.8957, 0.8446], ["Hf", 0.569, 0.3236, 0.3962], ["Mg", 0.5897, 0.1796, 0.7471], ["O", 0.8507, 0.1966, 0.8187], ["O", 0.4223, 0.1771, 0.7735], ["Mg", 0.0043, 0.84, 0.6522], ["Mg", 0.7814, 0.8274, 0.5164], ["O", 0.3981, 0.5849, 0.4125], ["Mg", 0.2313, 0.2027, 0.3819], ["O", 0.3329, 0.722, 0.5345], ["O", 0.8836, 0.7001, 0.7767], ["O", 0.54, 0.4111, 0.627], ["O", 0.96, 0.3177, 0.4028], ["O", 0.5738, 0.493, 0.3635], ["O", 0.5181, 0.1731, 0.3361], ["H", 0.6677, 0.9512, 0.2091], ["H", 0.7253, 0.5042, 0.2373], ["H", 0.1396, 0.6458, 0.1998], ["H", 0.3588, 0.9093, 0.2228], ["H", 0.203, 0.545, 0.9023], ["H", 0.9024, 0.0781, 0.9091], ["H", 0.4782, 0.4642, 0.847], ["H", 0.3428, 0.1805, 0.8865]]}, "definitions": "The barrier for holes is the channel's valence edge less the insulator's, and that for electrons is the insulator's conduction edge less the channel's. By our own rule, the glass's valence edge passes over one filled level for every 20 anions, which in oxides usually puts it 0.2 to 0.7 eV under the highest, and with nitrogen can put it further. Its conduction edge passes over up to as many empty levels that are spread over fewer than ten atoms.", "run_times": ["r²SCAN and HSE06 on the channel in our DFT code, 2 runs (3 to 12 atoms): 24 to 45 s each on 16 vCPUs (AMD EPYC, Intel Xeon).", "melt, quench and vibrations of the glass with PET-MAD, 6 runs (126 atoms): 3,063 to 3,180 s each on 4 vCPUs (AMD EPYC).", "r²SCAN relaxation of the glass in our DFT code, 6 runs (126 atoms): 109 to 370 s each on 16 vCPUs (AMD EPYC, Intel Xeon).", "levels of the glass in our DFT code, once with HSE06 and twice with dielectric-dependent PBE0, 6 runs (126 atoms): 371 to 721 s each on 16 vCPUs (AMD EPYC).", "melt and quench of the film with PET-MAD, 16 runs (161 atoms): 1,849 to 4,138 s each on 4 vCPUs (AMD EPYC, Intel Xeon).", "relaxation of the sheet on the film with PET-MAD and D3, 16 runs (197 atoms): 452 to 980 s each on 4 vCPUs (AMD EPYC).", "r²SCAN+rVV10 relaxation of the stack in our DFT code, 16 runs (197 atoms): 108 to 332 s each on 16 vCPUs (AMD EPYC, Intel Xeon)."]}